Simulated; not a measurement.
{"title": "The residual resistivity of Mo (bcc) with Zr on sites of Mo, 6.0 for each 100 of all its sites", "composition, at.%": {"Mo": 94.0, "Zr": 6.0}, "the perfect crystal": "Mo (bcc), Im-3m (229)", "series": ["The residual resistivity of Mo (bcc) with Zr on sites of Mo", "The residual resistivity of Mo (bcc) with defects, about 6 for each 100 of all the crystal's sites", "The residual resistivity of metals with Zr on sites of the host, about 6 for each 100 of all the crystal's sites"], "method": "The Kubo–Greenwood formula, summed by our own script on the levels and velocities of plane-wave PAW DFT in VASP 6.6.1, in r²SCAN, PBEsol and LDA, all on structures that PBEsol relaxed at 400 eV on 2×2×2 k-points. Each method has one self-consistent run on each cell, on 8 other inequivalent k-points, at 400 eV, with a Gaussian smearing of 0.1 eV and the PBE PAW datasets Zr_sv and Mo. The runs have no spin, and no moments were tried. A periodic cell conducts perfectly by itself, so each one's conductivity, as a mean over directions, was summed with an added scattering rate η of 0.1 to 0.5 eV (a Lorentzian's half width), and fitted to 1/(ρ + aη) + cη. The result is the cells' mean ρ, and the extrapolation is our own. The atoms are at rest, so it leaves out phonons, as well as grain boundaries, surfaces, spin–orbit coupling and localisation beyond the cell.", "structures found by": "Three supercells of different shapes each had 200 Mo sites. In each, 12 random Mo atoms were replaced by Zr. Each cell was shaken and relaxed on the learned potential PET-MAD, and PBEsol then relaxed its atoms and its cell. The disorder is frozen in, and wasn't annealed. We didn't calculate whether the crystal would hold so much, or would hold it in this form, so a real film may instead have other defects, clusters or a second phase.", "our tests": "We compared about 680 of our results with about 3 defects for each 100 sites, in PBEsol, with the dilute limit by another method and program, which they needn't match exactly. In hosts with ample carriers, about 530 defects with no spin gave a median of 0.99 times that limit, with four fifths between 0.78 and 1.22 times, and all between 0.3 and 2.5. Another 70 weak scatterers, whose limit is under 5 µΩ·cm, gave 0.8 to 2.3 times, and 34 that were run with spin 0.2 to 1.9. In semimetals and other hosts with few carriers, 46 gave 0.1 to 3.3 times. That leaves out the cases that we call unresolved and ten whose guests lay in another place, and no larger amount was compared. The functionals share these errors, so their spread is no bound on them.", "lab check": "This method narrowly passed its lab check on crystals. r²SCAN (or PBEsol, for three with moments) was off by a factor of 1.32 on average, where our limit for passing is 1.35, against the measured residual resistivities of 21 crystals with 2 to 26% of vacancies or solutes. It gave 0.6 to 1.3 times the measured value, but 3.5 times for one nitride whose perfect crystal is unstable. It put in the right order all ten pairs that differ only in amount, and whose measured values differ by over 20%. None had interstitials or exchanged atoms, and none was of NiAl, TiN, Ru, Mo, Rh or Ir.", "results": {"r²SCAN": {"the residual resistivity, in µΩ·cm": 6.4, "the same from each cell alone, µΩ·cm": [5.5, 6.3, 7.3], "the same from η of 0.2 to 0.6 eV, µΩ·cm": 7.4, "the same for the perfect crystal, which should give zero, µΩ·cm": 0.1, "states at the Fermi level, per eV and atom": 0.51, "the perfect crystal's states there": 0.52}, "PBEsol": {"the residual resistivity, in µΩ·cm": 6.1, "the same from each cell alone, µΩ·cm": [5.4, 6.3, 6.7], "the same from η of 0.2 to 0.6 eV, µΩ·cm": 7.1, "the same for the perfect crystal, which should give zero, µΩ·cm": 0.1, "states at the Fermi level, per eV and atom": 0.54, "the perfect crystal's states there": 0.57}, "LDA": {"the residual resistivity, in µΩ·cm": 6.0, "the same from each cell alone, µΩ·cm": [5.3, 6.3, 6.5], "the same from η of 0.2 to 0.6 eV, µΩ·cm": 7.0, "the same for the perfect crystal, which should give zero, µΩ·cm": 0.1, "states at the Fermi level, per eV and atom": 0.54, "the perfect crystal's states there": 0.57}}, "the methods' range, as % of their mean": 6, "the resistivity over the number of defects for each 100 of all the sites, µΩ·cm": {"r²SCAN": 1.1, "PBEsol": 1.0, "LDA": 1.0}, "each element's rough share of the states at the Fermi level within the atoms' spheres, in r²SCAN, %": {"Mo": 96, "Zr": 4}, "the relaxed cells, in PBEsol": {"density, g/cm³": 10.3, "the perfect crystal's density, g/cm³": 10.5, "swelling over the perfect crystal with as many sites, % by volume (unsure by 0.5 points or more)": 1.8, "the largest principal strain of any cell against the perfect crystal, at equal volumes, % (unsure by up to 2 points)": 0.1, "rms move of the atoms from their sites, Å": 0.04, "shortest and typical distance from an atom of the first element to the nearest of the second, Å": {"Zr–Zr": [2.78, 3.26], "Zr–Mo": [2.67, 2.73], "Mo–Mo": [2.6, 2.67]}}, "the first cell": {"vectors, Å": [[-3.129, -6.28, -12.557], [3.14, -12.555, 6.273], [-14.15, -1.565, 4.724]], "atoms, Å": [["Zr", -4.7, -17.27, -4.7], ["Zr", -7.85, -17.27, 1.56], ["Zr", -1.6, -14.15, -1.59], ["Zr", 0.02, -12.55, 0.01], ["Zr", -9.43, -9.42, 0.0], ["Zr", -9.43, -6.27, 0.01], ["Zr", -9.41, -12.56, 6.29], ["Zr", -1.58, -4.7, -1.59], ["Zr", 0.0, -9.41, 3.13], ["Zr", -4.73, -7.84, 4.71], ["Zr", -1.58, -4.69, 1.58], ["Zr", -10.98, -4.7, 4.73], ["Mo", -9.42, -18.82, -3.14], ["Mo", -7.85, -17.27, -4.71], ["Mo", -6.28, -15.69, -6.27], ["Mo", -6.31, -18.86, -3.12], ["Mo", -3.09, -15.66, -6.29], ["Mo", -1.53, -14.1, -7.84], ["Mo", -1.55, -17.26, -4.7], ["Mo", -14.12, -14.11, -4.69], ["Mo", -12.54, -12.58, -6.22], ["Mo", -14.12, -17.25, -1.55], ["Mo", -12.56, -15.68, -3.12], ["Mo", -11.0, -14.11, -4.69], ["Mo", -9.44, -12.52, -6.24], ["Mo", -7.84, -10.97, -7.84], ["Mo", -6.31, -9.39, -9.38], ["Mo", -4.7, -7.82, -10.98], ["Mo", -12.58, -18.81, 0.02], ["Mo", -11.0, -17.26, -1.56], ["Mo", -9.43, -15.7, -3.13], ["Mo", -7.86, -14.12, -4.69], ["Mo", -6.24, -12.52, -6.24], ["Mo", -4.69, -10.97, -7.82], ["Mo", -3.11, -9.38, -9.37], ["Mo", -7.86, -17.26, -1.58], ["Mo", -6.32, -15.66, -3.11], ["Mo", -4.71, -14.11, -4.69], ["Mo", -3.12, -12.54, -6.27], ["Mo", -1.55, -10.98, -7.83], ["Mo", -4.71, -17.27, -1.56], ["Mo", -3.15, -15.69, -3.13], ["Mo", -1.56, -14.12, -4.74], ["Mo", 0.04, -15.73, -3.17], ["Mo", -15.73, -9.37, -6.24], ["Mo", -14.13, -7.82, -7.82], ["Mo", -14.12, -10.98, -4.68], ["Mo", -12.53, -9.4, -6.23], ["Mo", -10.98, -7.84, -7.85], ["Mo", -14.14, -14.12, -1.57], ["Mo", -12.56, -12.54, -3.11], ["Mo", -10.98, -10.99, -4.7], ["Mo", -9.41, -9.42, -6.28], ["Mo", -7.84, -7.85, -7.84], ["Mo", -6.25, -6.3, -9.38], ["Mo", -12.57, -15.69, 0.0], ["Mo", -11.0, -14.14, -1.56], ["Mo", -9.43, -12.57, -3.13], ["Mo", -7.85, -10.98, -4.7], ["Mo", -6.28, -9.41, -6.27], ["Mo", -4.71, -7.84, -7.84], ["Mo", -3.12, -6.28, -9.42], ["Mo", -11.01, -17.26, 1.58], ["Mo", -9.46, -15.67, -0.02], ["Mo", -7.86, -14.13, -1.57], ["Mo", -6.3, -12.54, -3.12], ["Mo", -4.71, -10.99, -4.7], ["Mo", -3.14, -9.42, -6.26], ["Mo", -1.57, -7.85, -7.85], ["Mo", -6.27, -15.66, -0.02], ["Mo", -4.75, -14.12, -1.55], ["Mo", -3.18, -12.52, -3.17], ["Mo", -1.57, -10.99, -4.73], ["Mo", -3.17, -15.73, 0.04], ["Mo", 0.03, -12.53, -3.2], ["Mo", 0.03, -15.75, 0.01], ["Mo", -14.14, -7.84, -4.69], ["Mo", -12.6, -6.3, -6.3], ["Mo", -14.15, -10.98, -1.55], ["Mo", -12.58, -9.42, -3.12], ["Mo", -10.99, -7.87, -4.73], ["Mo", -9.39, -6.3, -6.3], ["Mo", -12.58, -12.56, 0.0], ["Mo", -11.02, -11.02, -1.6], ["Mo", -9.43, -9.44, -3.17], ["Mo", -7.85, -7.85, -4.73], ["Mo", -6.27, -6.29, -6.26], ["Mo", -4.7, -4.73, -7.84], ["Mo", -12.53, -15.72, 3.12], ["Mo", -10.99, -14.13, 1.56], ["Mo", -9.44, -12.56, 0.0], ["Mo", -7.83, -11.02, -1.59], ["Mo", -6.28, -9.41, -3.15], ["Mo", -4.71, -7.85, -4.71], ["Mo", -3.14, -6.3, -6.3], ["Mo", -9.44, -15.68, 3.17], ["Mo", -7.86, -14.11, 1.56], ["Mo", -6.3, -12.55, 0.0], ["Mo", -4.72, -10.98, -1.57], ["Mo", -3.14, -9.42, -3.14], ["Mo", -1.58, -7.86, -4.72], ["Mo", -6.26, -15.65, 3.16], ["Mo", -4.73, -14.12, 1.58], ["Mo", -3.2, -12.53, 0.03], ["Mo", -1.6, -10.95, -1.61], ["Mo", 0.0, -9.41, -3.15], ["Mo", -1.6, -14.17, 1.62], ["Mo", 1.6, -14.16, 1.59], ["Mo", -15.72, -6.29, -3.13], ["Mo", -14.16, -7.84, -1.57], ["Mo", -12.61, -6.31, -3.11], ["Mo", -12.6, -9.42, 0.02], ["Mo", -11.06, -7.85, -1.62], ["Mo", -9.4, -6.3, -3.13], ["Mo", -7.83, -4.71, -4.71], ["Mo", -12.55, -12.52, 3.1], ["Mo", -11.03, -11.03, 1.59], ["Mo", -7.8, -7.84, -1.63], ["Mo", -6.28, -6.28, -3.14], ["Mo", -4.71, -4.73, -4.71], ["Mo", -11.0, -14.16, 4.69], ["Mo", -9.42, -12.56, 3.13], ["Mo", -7.83, -11.01, 1.6], ["Mo", -6.26, -9.42, -0.01], ["Mo", -4.7, -7.85, -1.57], ["Mo", -3.17, -6.31, -3.18], ["Mo", -1.58, -4.72, -4.74], ["Mo", -9.43, -15.71, 6.29], ["Mo", -7.82, -14.13, 4.69], ["Mo", -6.29, -12.55, 3.13], ["Mo", -4.73, -10.99, 1.56], ["Mo", -3.15, -9.43, -0.02], ["Mo", -1.56, -7.86, -1.59], ["Mo", -4.7, -14.12, 4.72], ["Mo", -3.16, -12.58, 3.14], ["Mo", -1.64, -10.99, 1.57], ["Mo", -0.01, -9.42, -0.02], ["Mo", -1.58, -14.14, 4.72], ["Mo", -0.01, -12.57, 3.16], ["Mo", -12.53, -12.55, 6.29], ["Mo", -14.14, -4.72, -1.57], ["Mo", -14.14, -7.87, 1.54], ["Mo", -12.59, -6.27, 0.0], ["Mo", -11.03, -4.68, -1.58], ["Mo", -12.58, -9.42, 3.15], ["Mo", -11.05, -7.86, 1.64], ["Mo", -7.83, -4.67, -1.59], ["Mo", -6.29, -3.15, -3.12], ["Mo", -11.02, -10.96, 4.69], ["Mo", -9.45, -9.42, 3.17], ["Mo", -7.81, -7.84, 1.63], ["Mo", -6.28, -6.27, -0.01], ["Mo", -4.74, -4.71, -1.57], ["Mo", -3.18, -3.12, -3.16], ["Mo", -11.02, -14.15, 7.9], ["Mo", -7.84, -10.95, 4.7], ["Mo", -6.32, -9.44, 3.13], ["Mo", -4.71, -7.85, 1.55], ["Mo", -3.19, -6.34, -0.01], ["Mo", -7.83, -14.13, 7.88], ["Mo", -6.27, -12.56, 6.28], ["Mo", -4.72, -11.0, 4.7], ["Mo", -3.14, -9.46, 3.1], ["Mo", -1.59, -7.83, 1.54], ["Mo", 0.06, -6.33, -0.01], ["Mo", -3.16, -12.58, 6.25], ["Mo", -1.59, -11.02, 4.73], ["Mo", 0.03, -12.56, 6.26], ["Mo", 1.6, -11.0, 4.74], ["Mo", -14.13, -4.69, 1.53], ["Mo", -12.58, -6.31, 3.13], ["Mo", -11.02, -4.68, 1.6], ["Mo", -9.43, -3.12, 0.01], ["Mo", -12.55, -9.38, 6.26], ["Mo", -10.99, -7.85, 4.75], ["Mo", -9.4, -6.29, 3.15], ["Mo", -7.83, -4.68, 1.6], ["Mo", -6.31, -3.14, 0.01], ["Mo", -11.01, -10.96, 7.88], ["Mo", -9.43, -9.41, 6.3], ["Mo", -7.87, -7.84, 4.74], ["Mo", -6.31, -6.25, 3.12], ["Mo", -4.73, -4.71, 1.58], ["Mo", -3.22, -3.09, 0.01], ["Mo", -1.58, -1.54, -1.56], ["Mo", -9.42, -12.54, 9.45], ["Mo", -7.83, -10.94, 7.88], ["Mo", -6.32, -9.43, 6.31], ["Mo", -3.14, -6.27, 3.15], ["Mo", 0.04, -3.06, 0.0], ["Mo", -1.59, -7.82, 4.74], ["Mo", 0.04, -6.28, 3.17], ["Mo", -12.6, -3.11, 3.13], ["Mo", -12.58, -6.28, 6.33], ["Mo", -9.41, -3.09, 3.13], ["Mo", -7.86, -1.57, 1.58], ["Mo", -7.84, -4.7, 4.73], ["Mo", -6.3, -3.14, 3.14], ["Mo", -4.72, -1.58, 1.58], ["Mo", -14.13, -20.36, -1.55]]}, "run_times": ["relaxations with the learned potential PET-MAD, and not DFT, 4 runs (200 atoms): 23 to 41 s each on 4 vCPUs (AMD EPYC).", "PBEsol relaxation, in VASP, 8 runs (200 atoms): 363 to 1,862 s each on 32 vCPUs (AMD EPYC, Intel Xeon).", "r²SCAN single point with optical matrix elements, in VASP, 6 runs (200 atoms): 2,181 to 3,860 s each on 32 vCPUs (AMD EPYC).", "PBEsol single point with optical matrix elements, in VASP, 6 runs (200 atoms): 1,168 to 3,575 s each on 32 vCPUs (AMD EPYC).", "LDA single point with optical matrix elements, in VASP, 6 runs (200 atoms): 1,130 to 3,311 s each on 32 vCPUs (AMD EPYC)."]}